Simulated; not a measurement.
{"formula": "La6AsP4", "space_group": "Cmcm", "property": "Bader charges", "method": {"name": "r²SCAN+rVV10, with Bader's analysis of the density", "program": "our DFT code", "known_error": "In our tests on over 100 crystals, our DFT code's and VASP's mean charges of an element differed by 0.01 e in the median, and by about 0.3 e at most, in perchlorates, where our DFT code's match a calculation with all the electrons."}, "notes": ["Sites are numbered by element in the order of the structure's list, and are given only where an element's atoms differ by 0.05 e or more.", "A Bader charge is not an oxidation state: in a salt it's usually smaller, and in an alloy it also counts how the atoms share the space.", "Our own script averages the atoms' charges, and gives any maximum of the density on a bond between two like atoms of a non-metal or metalloid to those atoms.", "Electrons between the atoms, as in an electride, count as an atom's unless the density has a maximum there.", "The remaining notes are on the crystal's structure and ground state.", "r²SCAN+rVV10 can give a metal moments that are too large, or that the real one lacks, and can choose the wrong order."], "caution": "The crystal's structure or ground state is in some doubt; see the notes after the results.", "structure": {"cell": {"a": 4.251, "b": 13.979, "c": 21.411}, "sites": [["La", "4a", 0, 0, 0], ["La", "4c", 0, 0.1782, 0.25], ["La", "8f", 0, 0.2753, 0.5819], ["La", "8f", 0, 0.4538, 0.1636], ["As", "4c", 0, 0.8357, 0.25], ["P", "8f", 0, 0.0891, 0.1278], ["P", "8f", 0, 0.3622, 0.0433]], "relaxed_in": "r²SCAN+rVV10", "starting_structure": "a calculated one from the Alexandria database"}, "values": {"mean_charges_e": {"La": 1.51, "As": -1.81, "P": -1.81}, "charges_of_unlike_sites_e": {"La1": 1.62, "La2": 1.4, "La3": 1.6, "La4": 1.42}, "mean_basin_volumes_Å3": {"La": 25.0, "As": 39.4, "P": 32.2}}, "ground_state": {"method": "r²SCAN+rVV10", "program": "our DFT code", "energy_above_hull_meV_per_atom": 2, "magnetic_order": "ferromagnetic", "kind_of_order_is_decided_in_this_method": false}, "notes_on_the_results": {"notes": ["The remaining notes are on the crystal's structure and ground state.", "The magnetic order is undecided, since a rougher run with opposed spins, which are slight within the atomic spheres, ended near or below parallel spins and wasn't followed up."]}, "run_times": {"this_property": ["Our DFT code, r²SCAN+rVV10 single point with Bader charges (22 atoms, 160 k-points, spin-polarised): 2.1 min on 16 vCPUs (AMD EPYC)."]}}